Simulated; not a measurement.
{"title": "SF₆ breaking its S–F bond, on bare monoclinic ZrO₂(001)", "sort": "an etchant's dissociation", "process": "chemical etching, by neutral molecules or atoms in a vacuum, with no ions, light or solvent", "equation": "the surface + SF₆(g) → F (on 2 Zr) + SF₅ (on 1 O and 1 Zr)", "notation": "A star marks an atom that is bound to the rest of the solid, a dot a dangling bond, and (g) one molecule or atom in the gas.", "surface": "bare monoclinic ZrO₂(001).", "molecules": ["SF₆, sulfur hexafluoride"], "series": [{"series": "A molecule breaks one of its bonds on a bare surface (the surface: bare monoclinic ZrO₂(001))", "what_changes": "the etchant", "here": "SF₆"}, {"series": "A molecule breaks one of its bonds on a bare surface (the etchant: SF₆)", "what_changes": "the surface and its site", "here": "bare monoclinic ZrO₂(001)"}], "method": {"slab": "The slab was cut from the bulk crystal, with 4 trilayers, of which the lowest is held. Its back is bare and relaxed. For this record DFT relaxed all but the 24 held atoms of the slab's 96 (Zr₃₂O₆₄), in a periodic cell of 10.26 by 10.46 Å at 90° (1.07 nm²) that is 27.5 Å high.", "dft": "Plane-wave PAW DFT, with a cutoff of 570 eV (around which the plane waves fade out), the Γ point alone, Gaussian smearing of 0.01 eV and a dipole correction. Each gas is one molecule in a box, at the same cutoff. Structures were converged on r²SCAN+rVV10's own forces, to 0.03 eV/Å unless a doubt says otherwise, by our optimiser, in which a learned potential only chooses the next point. Each energy is then a single point with a search for lower electronic states, magnetic ones included. The values in HSE06-D3(BJ), rev-vdW-DF2 and RPBE are such single points on r²SCAN+rVV10's structures, and not those methods' own minima or saddles. RPBE has no dispersion term, so can put a state that dispersion binds, as it does a large adsorbed molecule, far too high.", "search": "Paths were searched with the potential PET-MAD (PET-MAD-S 1.6, learned from r²SCAN without spin), with D3(BJ) added. From 8 choices of reacting atoms it relaxed 112 poses with the bonds half made, tried to climb from 20 of them to saddles, and drove the bonds from 10 other starts, and found 8 paths, repeats included. 2 of the lowest paths were then tried in DFT. The record gives one that runs downhill from the gas if there is one, and otherwise the lowest, preferring those without side reactions. Each saddle has a negative curvature in DFT, and was followed down on both sides. A lower path, or another reaction altogether, may exist. Any barrier between the gas and the path's start wasn't searched for in DFT. Beside those counts, a second search from 40 new starts, with another learned potential, offered DFT no further path. The lowest product was sought from poses of the whole gas, and then by 651 relaxations in another learned potential, with the fragments set down at random sites or as in like cases' products. DFT relaxed 5 of the forms that those searches gave. The times that are listed leave out those searches' runs on the potentials.", "zero_point_terms": "They are harmonic, from the vibrations of 16 atoms at and around the reacting bonds, with all the others held.", "warnings": "The optimiser's points go through the program's interface for dynamics, which can warn of a trajectory's energy whenever the search jumps to an unrelated structure. A real change of electronic state at a given structure shows against its single point, and is then listed as a doubt."}, "known_errors": ["This sort of step hasn't been checked against measurements. Where 17 saddles from the same search were set against experiments, mostly for small molecules on silicon and metals, r²SCAN+rVV10's energy from the gas was off by 0.38 eV on average (70% of their mean size), and too low in 16.", "In a random 44 steps with a whole barrier, a harder search from another seed moved that by a mean 0.04 eV (3%), and lowered no highest saddle by over 0.05 eV, but in two it found only a barrier 0.3 or 0.5 eV (5 or 48%) higher. Of eight with a partial or stray path, it lowered one by 1.05 eV (75% of those barriers' mean). Of 11 with no barrier, it gave a saddle in one. ", "Energies are electronic ones, extrapolated to no smearing, with no zero-point, thermal or entropy terms and no spin–orbit coupling. They hold for this slab and coverage, and the slab's size wasn't varied for this case.", "The usual search tries only some starts, at nearby pairs of sites, so for a dissociation it can miss a much easier route, such as an attack from another side or by a farther atom."], "doubts": ["Some of these results are doubtful; see the notes after them."], "reacting_bonds": {"mechanism_searched": "One S–F bond parts. The halves were drawn towards open atoms of the surface, but are free to end anywhere, or to part further.", "site_and_mechanism": "with F drawn to Zr and S to O", "bonds_to_break": ["F98–S97"], "pairs_that_the_search_drew_together": ["Zr85–F98", "O90–S97"]}, "outcome": "One saddle was found on the path. The lowest product found with no other bond of the gas parted is F (on 2 Zr) + SF₅ (on 1 O and 2 Zr).", "values": [{"quantity": "barrier", "definition": "The energy of the saddle less that of the path's start.", "eV": {"r²SCAN+rVV10": 1.17, "HSE06-D3(BJ)": 1.56, "rev-vdW-DF2": 0.9, "RPBE": 0.94}, "agreement": "The slab's 3 methods with dispersion span 0.66 eV, or 56% of r²SCAN+rVV10's value.", "zero_point_term_to_add_eV": {"r²SCAN+rVV10": -0.12}}, {"quantity": "saddle's energy from the gas", "definition": "The energy of the saddle less that of the reactants apart. It's negative where the saddle lies below the gas's level.", "eV": {"r²SCAN+rVV10": 0.73, "HSE06-D3(BJ)": 1.21, "rev-vdW-DF2": 0.65, "RPBE": 1.32}, "agreement": "The slab's 3 methods with dispersion agree on the sign, and span 0.56 eV, or 77% of r²SCAN+rVV10's value. RPBE, without dispersion, has the same sign as r²SCAN+rVV10.", "zero_point_term_to_add_eV": {"r²SCAN+rVV10": -0.11}}, {"quantity": "reverse barrier", "definition": "The energy of the saddle less that of the path's end.", "eV": {"r²SCAN+rVV10": 4.02, "HSE06-D3(BJ)": 4.36, "rev-vdW-DF2": 3.51, "RPBE": 2.91}, "agreement": "The slab's 3 methods with dispersion span 0.85 eV, or 21% of r²SCAN+rVV10's value.", "zero_point_term_to_add_eV": {"r²SCAN+rVV10": -0.12}}, {"quantity": "largest rise", "definition": "Each method's own largest rise from one state to a later one, between the reactants and the products, among the states that it calculated. In r²SCAN+rVV10 it's from the path's start to the saddle.", "eV": {"r²SCAN+rVV10": 1.17, "HSE06-D3(BJ)": 1.56, "rev-vdW-DF2": 0.9, "RPBE": 1.32}, "agreement": "The slab's 3 methods with dispersion span 0.66 eV, or 56% of r²SCAN+rVV10's value.", "zero_point_term_to_add_eV": {"r²SCAN+rVV10": -0.12}}, {"quantity": "adsorption energy", "definition": "The energy of the path's start less that of the reactants apart. It's negative where the gas binds, before it reacts. Only places near the reacting sites were searched.", "eV": {"r²SCAN+rVV10": -0.44, "HSE06-D3(BJ)": -0.35, "rev-vdW-DF2": -0.24, "RPBE": 0.38}, "agreement": "The slab's 3 methods with dispersion agree on the sign, and span 0.20 eV, or 45% of r²SCAN+rVV10's value. RPBE, without dispersion, has the opposite sign to r²SCAN+rVV10.", "zero_point_term_to_add_eV": {"r²SCAN+rVV10": 0.02}}, {"quantity": "reaction energy", "definition": "The energy of the path's end less that of the reactants apart. It's negative where the step releases energy. The product is the minimum in which this path ends, and may not be the lowest.", "eV": {"r²SCAN+rVV10": -3.29, "HSE06-D3(BJ)": -3.15, "rev-vdW-DF2": -2.86, "RPBE": -1.59}, "agreement": "The slab's 3 methods with dispersion agree on the sign, and span 0.43 eV, or 13% of r²SCAN+rVV10's value. RPBE, without dispersion, has the same sign as r²SCAN+rVV10.", "zero_point_term_to_add_eV": {"r²SCAN+rVV10": 0.01}}, {"quantity": "reaction energy to the lowest product found", "definition": "The energy of the same bond's splitting, to the lowest product of a separate search over sites and conformers, which a learned potential proposed and DFT relaxed. No path to that product was calculated. This case's series take this value. In it S97 is bonded to O92, F101, F99, F103, F100, F102 and Zr84; F98 is bonded to Zr85 and Zr82. The lowest product also has Zr87–O92 formed, and Zr85–O92 parted, which its energy includes.", "eV": {"r²SCAN+rVV10": -3.4, "HSE06-D3(BJ)": -3.31, "rev-vdW-DF2": -2.94, "RPBE": -1.65}, "agreement": "The slab's 3 methods with dispersion agree on the sign, and span 0.46 eV, or 14% of r²SCAN+rVV10's value. RPBE, without dispersion, has the same sign as r²SCAN+rVV10."}], "rate_constants": {"about": "log₁₀ of rates in s⁻¹ over one saddle at one site, by harmonic transition-state theory. Each takes its method's energies, and r²SCAN+rVV10's quantum vibrations of the atoms that the zero-point terms cover, with those under 50 cm⁻¹ raised to that. The spread is that of the methods with dispersion. It isn't the whole error, since tunnelling, other paths, anharmonic motion and the other atoms' entropy are left out. None is given where a barrier is too low for the theory, or from a molecule that the method binds by under 3kT. They haven't been checked against measurements, and aren't rates of growth or etching.", "tables": [{"of": "From the gas over the saddle. It's for a free site and an ideal gas at 1 Torr, and holds while adsorbed molecules mostly desorb again. None is given where they would mostly fill the site.", "rates": [{"celsius": 25, "log10_per_second": {"r²SCAN+rVV10": -8.8, "HSE06-D3(BJ)": -16.9, "rev-vdW-DF2": -7.5, "RPBE": -18.8}, "spread_in_decades": 9.4}, {"celsius": 250, "log10_per_second": {"r²SCAN+rVV10": -3.5, "HSE06-D3(BJ)": -8.1, "rev-vdW-DF2": -2.7, "RPBE": -9.2}, "spread_in_decades": 5.4}, {"celsius": 600, "log10_per_second": {"r²SCAN+rVV10": -0.4, "HSE06-D3(BJ)": -3.1, "rev-vdW-DF2": 0.1, "RPBE": -3.8}, "spread_in_decades": 3.2}]}, {"of": "From the path's start over the saddle. The molecule can desorb instead, so this doesn't rank gases by how readily they react.", "rates": [{"celsius": 25, "log10_per_second": {"r²SCAN+rVV10": -4.8, "HSE06-D3(BJ)": -11.4, "rev-vdW-DF2": -0.2, "RPBE": null}, "spread_in_decades": 11.2}, {"celsius": 250, "log10_per_second": {"r²SCAN+rVV10": 3.2, "HSE06-D3(BJ)": -0.5, "rev-vdW-DF2": 5.8, "RPBE": null}, "spread_in_decades": 6.3}, {"celsius": 600, "log10_per_second": {"r²SCAN+rVV10": 7.6, "HSE06-D3(BJ)": 5.3, "rev-vdW-DF2": 9.1, "RPBE": null}, "spread_in_decades": 3.8}]}, {"of": "Backwards from the path's end over the saddle.", "rates": [{"celsius": 25, "log10_per_second": {"r²SCAN+rVV10": -52.3, "HSE06-D3(BJ)": -58.1, "rev-vdW-DF2": -43.7, "RPBE": -33.6}, "spread_in_decades": 14.4}, {"celsius": 250, "log10_per_second": {"r²SCAN+rVV10": -23.5, "HSE06-D3(BJ)": -26.8, "rev-vdW-DF2": -18.6, "RPBE": -12.8}, "spread_in_decades": 8.2}, {"celsius": 600, "log10_per_second": {"r²SCAN+rVV10": -8.1, "HSE06-D3(BJ)": -10.1, "rev-vdW-DF2": -5.2, "RPBE": -1.7}, "spread_in_decades": 4.9}]}]}, "notes": ["Where two minima follow each other on the path, the saddle between them wasn't located. They can differ in conformation or in bonding."], "states": {"about": "All of these are r²SCAN+rVV10's, unless a key names another method. An atom's number is its place in the cell, and a bonded neighbour is any atom within about 1.3 times the sum of the covalent radii, which at a saddle can be a mere contact. Energies count from the surface before the step, with any arriving gas far away. An imaginary wavenumber is from DFT's curvature along a direction that the optimiser's model gave, so its size is a lower limit. Atoms' moments are Hirshfeld's. A slab's gap and edges are those of the whole thin slab at its k-points, surface states and underside included, so they aren't the material's own. Where a molecule has no bound empty level, its LUMO is a state of its box. The dipole is the whole cell's, and is positive where its positive end is on top.", "in_order": [{"state": "the surface before the step", "is": "a minimum", "bonded_neighbours_Å": {"Zr85": "O77 1.97, O93 1.99, O74 2.07, O92 2.10, O69 2.29", "O90": "Zr82 1.99, Zr87 2.10"}, "bader_charges_e": {"Zr85": 2.61, "O90": -1.3}, "gap_eV": {"r²SCAN+rVV10": 3.98, "HSE06-D3(BJ)": 5.06}, "band_edges_from_the_vacuum_eV": {"r²SCAN+rVV10": {"highest_filled": -7.34, "lowest_empty": -3.36}, "HSE06-D3(BJ)": {"highest_filled": -8.04, "lowest_empty": -2.98}}, "dipole_e_Å": 0.0}, {"state": "the arriving gas", "is": "a molecule of SF₆", "lengths_Å": {"F98–S97": 1.57}, "bonded_neighbours_Å": {"S97": "F99 1.57, F103 1.57, F101 1.57, F102 1.57, F98 1.57, F100 1.57", "F98": "S97 1.57"}, "bader_charges_e": {"S97": 4.15, "F98": -0.69}, "homo_lumo_gap_eV": {"r²SCAN+rVV10": 8.23, "HSE06-D3(BJ)": 10.01}}, {"state": "the path's start", "is": "a minimum", "energy_eV": -0.44, "lengths_Å": {"F98–S97": 1.64, "Zr85–F98": 2.52, "O90–S97": 3.93}, "bonded_neighbours_Å": {"Zr85": "O77 1.97, O93 2.00, O74 2.07, O92 2.12, O69 2.28, F98 2.52", "O90": "Zr82 2.00, Zr87 2.09", "S97": "F100 1.56, F103 1.56, F99 1.56, F101 1.56, F102 1.57, F98 1.64", "F98": "S97 1.64, Zr85 2.52"}, "bader_charges_e": {"Zr85": 2.63, "O90": -1.29, "S97": 4.14, "F98": -0.72, "sum over the atoms from the gas": -0.03}, "gap_eV": {"r²SCAN+rVV10": 3.65, "HSE06-D3(BJ)": 4.86}, "dipole_e_Å": 0.32}, {"state": "the saddle", "is": "a saddle", "energy_eV": 0.73, "lengths_Å": {"F98–S97": 2.24, "Zr85–F98": 2.25, "O90–S97": 4.22}, "imaginary_wavenumber_per_cm": 277, "bonded_neighbours_Å": {"Zr85": "O77 2.01, O93 2.02, O74 2.11, O92 2.13, O69 2.28, F98 2.25", "O90": "Zr87 2.16, Zr82 2.16", "S97": "F103 1.55, F99 1.59, F100 1.60, F101 1.60, F102 1.61", "F98": "Zr82 2.24, Zr85 2.25"}, "bader_charges_e": {"Zr85": 2.67, "O90": -1.0, "S97": 3.49, "F98": -0.71, "sum over the atoms from the gas": -0.5}, "moments_muB": {"cell": 0.0, "O90": -0.53, "S97": 0.27}, "gap_eV": {"r²SCAN+rVV10": 0.27, "HSE06-D3(BJ)": 0.64}, "dipole_e_Å": 0.21, "other_bonds_since_the_reactants": "Zr82–F98 formed"}, {"state": "intermediate 1", "is": "a minimum", "energy_eV": 0.45, "lengths_Å": {"F98–S97": 2.81, "Zr85–F98": 2.18, "O90–S97": 4.86}, "other_bonds_since_the_reactants": "Zr82–F98 and Zr85–F102 formed"}, {"state": "the path's end", "is": "a minimum", "energy_eV": -3.29, "lengths_Å": {"F98–S97": 3.29, "Zr85–F98": 2.14, "O90–S97": 1.51}, "bonded_neighbours_Å": {"Zr85": "O93 2.03, O77 2.04, O92 2.11, O74 2.13, O69 2.31, F98 2.14", "O90": "S97 1.51, Zr87 2.43, Zr82 2.55", "S97": "O90 1.51, F102 1.55, F101 1.58, F103 1.58, F100 1.67, F99 1.78, Zr87 3.02", "F98": "Zr82 2.11, Zr85 2.14"}, "bader_charges_e": {"Zr85": 2.69, "O90": -1.36, "S97": 3.92, "F98": -0.76, "sum over the atoms from the gas": -0.24}, "gap_eV": {"r²SCAN+rVV10": 3.74, "HSE06-D3(BJ)": 4.96}, "dipole_e_Å": -0.09, "other_bonds_since_the_reactants": "Zr82–F98, Zr87–S97, Zr87–F99 and Zr87–F100 formed, and Zr82–O90 parted"}]}, "structures": {"about": "Positions in Å of the reacting groups and the atoms that hold them, with the vacuum along +z. The minima and saddles are r²SCAN+rVV10's. The slab is periodic in its plane, so two bonded atoms may be printed a cell apart.", "the path's start": "O69 2.93 1.24 13.38; O74 3.19 -1.30 14.01; O77 5.33 1.51 14.30; Zr82 1.64 -2.42 14.91; Zr85 4.05 0.24 15.10; Zr87 9.17 0.24 15.08; O90 0.40 -1.08 15.75; O92 5.63 -1.03 15.72; O93 2.83 1.57 15.98; S97 3.11 -1.10 18.60; F98 3.03 -1.12 16.96; F99 2.00 -2.21 18.62; F100 2.00 0.00 18.61; F101 4.21 -2.20 18.52; F102 4.21 0.01 18.49; F103 3.19 -1.08 20.15", "the saddle": "O69 2.89 1.22 13.39; O74 3.27 -1.32 13.87; O77 5.27 1.53 14.34; Zr82 1.80 -2.48 14.89; Zr85 3.97 0.21 15.13; Zr87 9.07 0.31 15.06; O90 0.30 -1.13 15.67; O92 5.62 -1.02 15.65; O93 2.80 1.63 15.97; S97 3.36 -1.32 18.58; F98 2.74 -1.15 16.43; F99 2.30 -2.50 18.74; F100 2.19 -0.25 18.83; F101 4.49 -2.37 18.20; F102 4.38 -0.11 18.26; F103 3.75 -1.34 20.07", "the path's end": "O69 2.86 1.22 13.38; O74 3.35 -1.34 13.76; O77 5.23 1.58 14.32; Zr82 1.98 -2.62 14.83; Zr85 3.98 0.17 15.11; Zr87 8.87 0.42 15.12; O90 0.23 -1.17 15.98; O92 5.67 -0.99 15.60; O93 2.80 1.59 15.96; S97 -0.23 -1.15 17.43; F98 2.83 -1.26 16.21; F99 -1.90 -1.11 16.83; F100 -0.35 0.51 17.37; F101 -0.30 -2.72 17.58; F102 1.15 -1.06 18.13; F103 -0.94 -1.04 18.83"}, "notes_on_the_results": {"doubts": ["Another proposed path, which might be lower, came to nothing in DFT. The path has a hump, at which no saddle was found."]}, "run_times": ["search for the step's paths with the learned potential PET-MAD and D3(BJ) (103 atoms): 2,943 s on 16 vCPUs (AMD EPYC).", "starts for a second search with the learned potential PET-MAD and D3(BJ) (103 atoms): 516 s on 8 vCPUs (AMD EPYC).", "searches for saddles and their ends with a learned potential, and not DFT (103 atoms): 39 s on one shared H100.", "r²SCAN+rVV10 relaxation, with the learned potential PET-MAD choosing the steps, 9 runs (96 to 103 atoms): 67 to 178 s each on 16 vCPUs (AMD EPYC, AMD EPYC 9755, Intel Xeon, Intel Xeon 6975P-C).", "r²SCAN+rVV10 single point, with a search for lower electronic states, 16 runs (96 to 103 atoms): 77 to 678 s each on 16 vCPUs (AMD EPYC, AMD EPYC 9755, Intel Xeon, Intel Xeon 6975P-C).", "r²SCAN+rVV10 relaxation of a molecule in the DFT code, with the learned potential PET-MAD choosing the steps (7 atoms): 19 s on 8 vCPUs (AMD EPYC).", "r²SCAN+rVV10 single point of a molecule in the DFT code, with a search for lower electronic states (7 atoms): 17 s on 8 vCPUs (AMD EPYC).", "r²SCAN+rVV10 search for saddles and their ends in the DFT code, with the learned potential PET-MAD choosing the steps, 2 runs (103 atoms): 1,061 to 14,710 s each on 16 vCPUs (AMD EPYC).", "rev-vdW-DF2 single point, with a search for lower electronic states, 2 runs (96 to 103 atoms): 68 to 71 s each on 16 vCPUs (AMD EPYC 9755, Intel Xeon).", "RPBE single point, with a search for lower electronic states, 2 runs (96 to 103 atoms): 35 to 54 s each on 16 vCPUs (AMD EPYC 9755, Intel Xeon).", "HSE06-D3(BJ) single point, with a search for lower electronic states, 2 runs (96 to 103 atoms): 14 to 21 s each on one H100.", "ωB97M-V single point, with a search for lower electronic states (103 atoms): 41 s on one H100.", "rev-vdW-DF2 single point of a molecule in the DFT code, with a search for lower electronic states (7 atoms): 13 s on 8 vCPUs (AMD EPYC).", "RPBE single point of a molecule in the DFT code, with a search for lower electronic states (7 atoms): 8 s on 8 vCPUs (AMD EPYC).", "HSE06-D3(BJ) single point of a molecule in the DFT code, with a search for lower electronic states (7 atoms): 31 s on 8 vCPUs (AMD EPYC).", "rev-vdW-DF2 single points on 3 structures in the DFT code, with a search for lower electronic states (103 atoms): 269 s on 16 vCPUs (Intel Xeon).", "RPBE single points on 3 structures in the DFT code, with a search for lower electronic states (103 atoms): 124 s on 16 vCPUs (AMD EPYC).", "HSE06-D3(BJ) single points on 3 structures in the DFT code, with a search for lower electronic states (103 atoms): 73 s on one H100.", "r²SCAN+rVV10 force constants by finite differences in the DFT code, 4 runs (96 to 103 atoms): 596 to 2,928 s each on 16 vCPUs (AMD EPYC, Intel Xeon).", "r²SCAN+rVV10 force constants by finite differences in the DFT code (7 atoms): 94 s on 8 vCPUs (AMD EPYC)."]}